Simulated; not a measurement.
{"formula": "Rb2ReBr5F", "space_group": "I4mm", "property": "a calculation that gave no result", "of": {"calculation": "magnetocrystalline anisotropy", "settings": {"functional": "r2SCAN", "self-consistent": false}}, "method": {"name": "magnetocrystalline anisotropy, for the crystal as relaxed in r²SCAN+rVV10", "program": "dft"}, "notes": ["The remaining notes are on the crystal's structure and ground state.", "Without a U, the gap in r²SCAN+rVV10 of a compound with moments on an open d shell can be several times too narrow.", "The magnetic orders were compared without spin–orbit coupling, which is strong on Re, and can change which is lowest.", "r²SCAN+rVV10 can choose the wrong magnetic order, or give one to a crystal that really has none."], "structure": {"cell": {"a": 7.353, "c": 10.092}, "sites": [["Rb", "4b", 0, 0.5, 0], ["Re", "2a", 0, 0, 0.2484], ["Br", "2a", 0, 0, 0.0007], ["Br", "8c", 0.2422, 0.2422, 0.2512], ["F", "2a", 0, 0, 0.4415]], "relaxed_in": "r²SCAN+rVV10", "starting_structure": "a calculated one from the Alexandria database"}, "ground_state": {"method": "r²SCAN+rVV10", "program": "dft", "energy_above_hull_meV_per_atom": 36, "magnetic_order": "antiferromagnetic"}, "notes_on_the_results": {"notes": ["The anisotropy is not settled, since the spins' response to spin–orbit coupling could not be solved in second variation. Self-consistent runs, which don't need that response, weren't made."]}, "run_times": {"this_calculation": ["r²SCAN single point with force-theorem magnetic anisotropy, stopped by an error (18 atoms, 32 k-points, spin-polarised): 2.8 min on 16 vCPUs (Intel Xeon).", "r²SCAN single point (18 atoms, 32 k-points, spin-polarised): 63 s on 4 vCPUs (Intel Xeon).", "pymatgen, Ewald sums of magnetic dipoles: 1 s on 4 vCPUs (AMD EPYC).", "Together these used 49 vCPU-minutes."]}}